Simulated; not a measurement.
{"formula": "Hf6MoZn5", "space_group": "Cmmm", "property": "electric field gradients and quadrupole couplings", "method": {"name": "r²SCAN", "program": "dft", "known_error": "In our tests on 74 crystals, 83 quadrupole couplings of various elements lay typically 10% from the measured ones, and within 25% four times in five, though small ones can be far off."}, "notes": ["The gradients are for atoms at rest. Vzz is the tensor's principal value of largest size. A coupling is the size of eQVzz/h, for the isotope's tabulated quadrupole moment Q (Stone, IAEA, INDC(NDS)-0833, 2021). A site's number counts its element's sites in the structure's order.", "Spin–orbit coupling is left out, which can move the gradients at and beside Hf. In our tests it moved some heavy elements' by next to nothing, and Bi's in Bi₂Se₃ by over half."], "caution": "Some of these results are doubtful; see the notes after them.", "values": {"sites": {"Hf1": {"Vzz_1e21_V_per_m2": -11.7, "asymmetry": 0.69, "isotope": "177Hf", "quadrupole_coupling_size_MHz": 956, "highest_NQR_line_MHz": 195}, "Hf2": {"Vzz_1e21_V_per_m2": -8.92, "asymmetry": 0.03, "isotope": "177Hf", "quadrupole_coupling_size_MHz": 727, "highest_NQR_line_MHz": 156}, "Mo": {"Vzz_1e21_V_per_m2": 1.65, "asymmetry": 0.93, "isotope": "95Mo", "quadrupole_coupling_size_MHz": 0.879, "highest_NQR_line_MHz": 0.235}, "Zn1": {"Vzz_1e21_V_per_m2": 1.35, "asymmetry": 0.77, "Vzz_axis": "along a", "isotope": "67Zn", "quadrupole_coupling_size_MHz": 3.99, "highest_NQR_line_MHz": 1.1}, "Zn2": {"Vzz_1e21_V_per_m2": 0.9, "asymmetry": 0.48, "Vzz_axis": "along c", "isotope": "67Zn", "quadrupole_coupling_size_MHz": 2.66, "highest_NQR_line_MHz": 0.767}, "Zn3": {"Vzz_1e21_V_per_m2": 0.32, "asymmetry": 0.06, "Vzz_axis": "along b", "isotope": "67Zn", "quadrupole_coupling_size_MHz": 0.929, "highest_NQR_line_MHz": 0.279}}}, "structure": {"cell": {"a": 4.67, "b": 13.975, "c": 6.566}, "sites": [["Hf", "4k", 0, 0, 0.2498], ["Hf", "8n", 0, 0.3342, 0.2474], ["Mo", "2b", 0.5, 0, 0], ["Zn", "2c", 0.5, 0, 0.5], ["Zn", "4i", 0, 0.1625, 0], ["Zn", "4j", 0, 0.1687, 0.5]], "relaxed_in": "r²SCAN", "starting_structure": "a calculated one from the Alexandria database"}, "ground_state": {"method": "r²SCAN", "program": "dft", "energy_above_hull_meV_per_atom": 0, "magnetic_order": "none"}, "notes_on_the_results": {"notes": ["At Zn3, a coarser mesh of k-points changes the gradient by 6%.", "At Hf1, Hf2 and Mo, a coarser mesh of k-points may change the gradient by up to a quarter, or by 0.04 × 10²¹ V/m² where it is small.", "Where the asymmetry is near 1, Vzz's sign and axis say little."]}, "run_times": {"this_property": ["r²SCAN single point with electric field gradients, 2 runs (12 atoms): 16 s (432 k-points) and 27 s (900 k-points) on 16 vCPUs (AMD EPYC)."]}}